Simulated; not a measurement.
{"formula": "Na3YCl6", "space_group": "P2_1/c", "property": "spin–orbit splittings at the band edges", "method": {"name": "r²SCAN with spin–orbit coupling", "program": "dft", "known_error": "In our tests on 11 semiconductors with no atom heavier than tellurium, r²SCAN's split-off energies were typically 5% under the measured ones (in Carrier and Wei, arXiv:cond-mat/0403409), while its gaps are usually too narrow, and its spin splittings have had only one test against measurement (Sakano et al., arXiv:1205.3005)."}, "notes": ["The bands, and so the gap, were made self-consistent with spin–orbit coupling, with no atom moved.", "The crystal has an inversion, which with time reversal keeps every level twofold, so no band's spins are split.", "Coordinates of k are in the reciprocal axes of the conventional cell.", "The remaining notes are on the crystal's structure and ground state.", "The gap of a halide in r²SCAN+rVV10 is typically 25 to 35% too narrow, by our tests."], "values": {"r²SCAN_gap_without_the_coupling_eV": 5.76, "r²SCAN_gap_with_the_coupling_eV": 5.74, "valence_top_at": "Γ", "conduction_bottom_at": "zone-boundary point k = (0.5, 0.5, −0.5)", "valence_spin_splitting_meV": 0, "valence_spin_splitting_coefficient_α_eV_Å": 0, "conduction_spin_splitting_meV": 0, "conduction_spin_splitting_coefficient_α_eV_Å": 0}, "structure": {"cell": {"a": 6.705, "b": 7.228, "c": 11.946, "beta": 122.89}, "sites": [["Na", "2a", 0, 0, 0], ["Na", "4e", 0.2081, 0.0877, 0.7419], ["Y", "2d", 0.5, 0, 0.5], ["Cl", "4e", 0.1112, 0.1802, 0.4311], ["Cl", "4e", 0.2514, 0.6915, 0.4204], ["Cl", "4e", 0.4051, 0.063, 0.2575]], "relaxed_in": "r²SCAN+rVV10", "starting_structure": "a measured one from the Crystallography Open Database"}, "ground_state": {"method": "r²SCAN+rVV10", "program": "dft", "energy_above_hull_meV_per_atom": 5, "magnetic_order": "none"}, "notes_on_the_results": {"notes": ["Without the coupling, neither edge is a threefold level that lies clear of the other bands, so no split-off energy is given."]}, "run_times": {"this_property": ["r²SCAN single point (20 atoms, 24 k-points): 15 s on 4 vCPUs (AMD EPYC).", "r²SCAN single point (20 atoms, 90 k-points): 9 s on 16 vCPUs (AMD EPYC).", "r²SCAN single point with band energies, 2 runs (20 atoms, 24 k-points): 11 s (bands at 24 k-points) and 13 s (bands at 52 k-points) on 16 vCPUs (AMD EPYC).", "r²SCAN+SOC single point with band energies (20 atoms, 24 k-points, with a search for the band edges over many further k-points): 15 s on 16 vCPUs (AMD EPYC).", "Together these used 14 vCPU-minutes."]}}